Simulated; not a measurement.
{"material": "amorphous SiO₂/largely crystalline HfO₂ with an oxide layer of 75% Sr and 25% Sn", "family": "dipole layers between amorphous silica and largely crystalline hafnia", "design": {"dopant": "Sr", "codopant": "Sn", "share": 25}, "added_cations_1e14_per_cm2": {"Sn": 1.81, "Sr": 5.44}, "method": "Learned potentials made this structure. NEP89 quenched the two films, and PET-MAD relaxed them, and then, with every mass set to 25 u, melted the middle of the stack at 5000 K, held it at 3200 K for 4.5 ps, cooled it to 1400 K in 9 ps and then to 100 K, and relaxed it. r²SCAN at 500 eV (PAW, Γ point, dipole correction) then relaxed it for up to 12 steps, towards 0.12 eV/Å. Atoms tagged 0 stayed where the potentials put them, and those tagged 2 moved as one body. The undoped stacks' and crystalline oxides' values were calculated beforehand in the DFT code, with the same PAW files. A threshold shift is the vacuum step of a blank, which is the same stack with a layer of HfO₂, less this stack's.", "check_against_measurements": "This method missed its check: for six elements, differences between mean shifts were 0.32 V off, where 0.25 was allowed and predicting no change gives 0.44. That supports a large change's direction, and not its size. The other quantities are unchecked. No measured shift was compared for Sn. Measured with Sr alone, in other stacks: the most negative of five caps of unknown dose (Kirsch et al., Applied Physics Letters, 2008), whose shifts were 0.25 to 0.6 V in size (Sivasubramani et al., VLSI Symposium 2007).", "limits": "There is no silicon channel, gate metal or fixed charge, and the layer was put at the interface by hand. The potentials have no explicit long-range electrostatics. PET-MAD's energies favour large dipoles more than r²SCAN's do, so it probably exaggerates differences between layers. The slab's free faces can set its gap. The melt's height is fixed by an assumed volume for each oxide, which the added thickness mostly repeats.", "note": "This is one small glass. Its step scatters from glass to glass by 0.6 to 1.2 V, depending on the layer, so only the mean of many is a prediction. A state's shares are as the DFT code divides it among the atoms, and another division would give other shares.", "zero_of_the_shifts": "The blank only adds HfO₂ to HfO₂, which should shift nothing, yet its vacuum step lies 0.26 ± 0.05 V from that of the stack with no layer, for an unknown cause. So the zero of these shifts is unsure by about that much, and those from the blank were mostly more negative than the measured ones.", "threshold_shift_of_all_cells_V": {"mean": -0.89, "standard_error": 0.088, "cells": 121, "mean_from_the_stack_with_no_layer": -0.623}, "r2SCAN": {"vacuum_step_hafnia_less_silica_eV": -2.128, "slab_gap_eV": 2.541, "highest_filled_state_shares": {"O": 0.94, "Si": 0.05, "Hf": 0.0, "Sn": 0.0, "Sr": 0.01}, "lowest_empty_state_shares": {"O": 0.42, "Si": 0.0, "Hf": 0.53, "Sn": 0.01, "Sr": 0.04}, "threshold_shift_V": 0.468, "largest_force_left_eV_per_angstrom": 0.095, "dopants": {"Sn": {"effective_coordination_number": 5.25, "oxygen_bond_angstrom": 2.031, "share_of_its_oxygens_on_Si": 0.45, "share_of_its_oxygens_on_Hf": 0.64}, "Sr": {"effective_coordination_number": 5.06, "oxygen_bond_angstrom": 2.483, "share_of_its_oxygens_on_Si": 0.44, "share_of_its_oxygens_on_Hf": 0.6}}, "Si_O_Si_bridges": 42, "oxygens_on_one_Si": 12, "O_O_bonds": 0}, "structure_from_the_learned_potentials": {"cell_angstrom": [10.5, 10.5, 29.0], "elements": "O O O O O O Si O O O O Si O Si O O O O O O Si Si O O O Si O O Si Si O O Si O O O Si Si O O O Si O Si O Si O O O O O Si Si Si O O Si Si O Si O Si O Si O O O Si O O O Si O Hf Hf O O Hf O Hf Hf O O Hf O O Hf O O O O O Hf Hf Hf O O O O O O Hf O Hf O O O Hf O Hf O Hf Hf Hf O O Hf O O O O O O Hf O O O O O O O O Hf O O O Hf Hf O O Hf Hf O O O Sn O Sr O Sn Sr O Sr Sr Sr Sr O O O O O O", "tags": "011100101001001010101011100101000010110010110100011001110010010011011101122211221122222221111111222122221222111221111121211112221121122121222111111111111111111111", "positions_angstrom": [[5.513, 0.102, 5.497], [9.763, 0.954, 9.948], [10.061, 6.324, 12.084], [5.98, 6.948, 10.374], [1.048, 9.253, 6.261], [4.401, 6.578, 8.386], [4.314, 3.647, 9.59], [0.268, 1.223, 5.456], [7.688, 2.243, 11.613], [9.171, 1.807, 7.442], [7.974, 6.078, 5.328], [5.39, 5.75, 11.425], [6.774, 4.021, 6.306], [9.333, 6.546, 8.07], [8.172, 10.14, 12.061], [2.059, 8.61, 8.574], [10.026, 8.673, 9.581], [5.366, 3.629, 8.388], [9.451, 6.108, 9.651], [2.837, 3.448, 8.948], [4.945, 7.742, 9.373], [8.251, 4.642, 6.107], [9.802, 6.305, 14.644], [3.062, 8.698, 13.279], [4.836, 6.252, 12.788], [6.03, 10.327, 8.511], [4.247, 4.987, 6.343], [6.515, 0.16, 10.041], [10.263, 1.562, 8.595], [1.048, 8.445, 9.845], [8.074, 7.434, 7.515], [4.642, 2.486, 6.089], [9.298, 1.867, 5.822], [9.106, 3.44, 5.385], [6.573, 3.159, 13.802], [2.879, 0.58, 5.996], [7.061, 0.688, 11.54], [9.001, 6.031, 13.288], [4.71, 0.629, 7.971], [7.489, 8.835, 5.401], [3.494, 0.261, 11.747], [4.408, 0.924, 6.381], [1.408, 6.911, 10.301], [3.409, 1.852, 11.624], [7.22, 0.104, 7.458], [2.768, 9.547, 14.734], [5.75, 8.758, 8.274], [9.016, 5.047, 7.496], [2.831, 7.26, 6.44], [1.906, 2.18, 11.029], [4.545, 2.38, 10.593], [1.318, 0.357, 6.377], [1.547, 7.996, 7.167], [1.51, 3.322, 9.884], [8.636, 4.342, 13.155], [0.966, 4.505, 10.838], [7.268, 7.373, 6.082], [4.265, 6.544, 6.764], [5.874, 0.597, 12.624], [5.257, 3.793, 6.775], [1.049, 0.831, 7.914], [3.117, 9.215, 11.698], [5.643, 7.14, 6.121], [7.098, 10.354, 5.846], [4.29, 4.962, 10.517], [4.015, 8.484, 10.531], [0.276, 7.023, 7.45], [7.332, 3.618, 12.412], [2.714, 8.512, 16.004], [0.316, 3.075, 8.887], [8.124, 0.929, 5.184], [0.226, 5.914, 10.689], [2.056, 7.186, 19.432], [0.486, 1.844, 23.385], [0.487, 7.099, 23.383], [5.739, 2.997, 23.807], [9.374, 1.123, 14.537], [5.856, 1.413, 17.075], [9.24, 8.248, 23.808], [9.237, 9.684, 22.28], [4.041, 0.684, 19.682], [9.455, 3.892, 15.942], [2.232, 8.246, 23.81], [7.486, 7.1, 23.388], [7.486, 0.595, 21.799], [3.986, 0.594, 21.797], [2.237, 4.433, 22.287], [5.737, 8.248, 23.816], [9.237, 5.806, 23.757], [2.809, 1.939, 18.925], [6.665, 0.949, 15.221], [2.498, 9.808, 19.978], [2.52, 8.735, 18.174], [8.19, 2.583, 15.076], [7.416, 0.54, 19.689], [2.036, 5.179, 15.807], [7.49, 3.321, 21.992], [3.987, 5.846, 21.802], [0.49, 5.837, 21.804], [5.79, 8.071, 15.864], [0.488, 3.312, 21.994], [3.986, 7.097, 23.388], [5.734, 0.557, 23.754], [2.236, 9.682, 22.278], [9.069, 9.801, 19.889], [0.486, 8.561, 21.985], [2.239, 5.804, 23.758], [5.738, 4.437, 22.282], [2.308, 4.733, 20.122], [5.785, 8.589, 17.67], [5.672, 5.231, 20.022], [5.736, 9.685, 22.284], [9.24, 4.435, 22.286], [7.642, 5.947, 19.645], [9.403, 7.112, 19.884], [9.257, 4.585, 20.135], [9.326, 8.472, 18.312], [7.0, 10.278, 17.807], [2.235, 2.994, 23.815], [0.063, 6.928, 17.673], [3.987, 3.32, 21.997], [7.847, 4.95, 18.01], [7.38, 7.649, 18.488], [3.802, 6.003, 19.8], [7.811, 7.055, 13.063], [9.236, 0.554, 23.752], [3.988, 8.568, 21.999], [0.486, 0.588, 21.8], [0.416, 4.387, 18.081], [7.533, 2.505, 16.968], [7.486, 5.847, 21.804], [4.289, 7.356, 18.336], [0.2, 5.531, 16.215], [9.237, 2.996, 23.812], [5.735, 5.806, 23.756], [3.593, 2.504, 13.087], [7.487, 1.851, 23.381], [0.465, 5.823, 19.566], [7.486, 8.568, 21.997], [2.235, 0.552, 23.75], [3.986, 1.847, 23.383], [9.076, 3.425, 18.085], [0.064, 1.731, 17.136], [8.735, 1.996, 19.419], [4.597, 2.515, 15.99], [10.387, 0.1, 16.043], [1.299, 10.286, 14.628], [2.291, 2.92, 16.802], [0.704, 9.585, 17.836], [5.037, 1.632, 14.145], [0.577, 1.051, 19.466], [3.955, 0.102, 14.896], [3.99, 6.537, 14.909], [10.438, 0.635, 12.08], [7.411, 9.14, 14.39], [8.136, 8.099, 10.795], [9.064, 9.162, 16.334], [6.644, 4.69, 11.471], [4.229, 10.087, 17.888], [5.752, 1.763, 19.081], [5.749, 9.847, 20.225], [1.572, 9.296, 11.16]]}, "structure_after_r2SCAN": {"cell_angstrom": [10.5, 10.5, 29.0], "elements": "O O O O O O Si O O O O Si O Si O O O O O O Si Si O O O Si O O Si Si O O Si O O O Si Si O O O Si O Si O Si O O O O O Si Si Si O O Si Si O Si O Si O Si O O O Si O O O Si O Hf Hf O O Hf O Hf Hf O O Hf O O Hf O O O O O Hf Hf Hf O O O O O O Hf O Hf O O O Hf O Hf O Hf Hf Hf O O Hf O O O O O O Hf O O O O O O O O Hf O O O Hf Hf O O Hf Hf O O O Sn O Sr O Sn Sr O Sr Sr Sr Sr O O O O O O", "tags": "011100101001001010101011100101000010110010110100011001110010010011011101122211221122222221111111222122221222111221111121211112221121122121222111111111111111111111", "positions_angstrom": [[5.513, 0.102, 5.497], [9.764, 0.961, 9.946], [10.191, 6.359, 12.072], [6.055, 6.904, 10.298], [1.048, 9.253, 6.261], [4.401, 6.578, 8.386], [4.316, 3.635, 9.584], [0.268, 1.223, 5.456], [7.808, 2.232, 11.56], [9.171, 1.807, 7.442], [7.974, 6.078, 5.328], [5.499, 5.709, 11.349], [6.774, 4.021, 6.306], [9.333, 6.546, 8.07], [8.239, 10.133, 12.043], [2.059, 8.61, 8.574], [10.111, 8.7, 9.73], [5.366, 3.629, 8.388], [9.467, 6.126, 9.653], [2.837, 3.448, 8.948], [5.0, 7.721, 9.347], [8.251, 4.642, 6.107], [9.893, 6.283, 14.62], [3.357, 8.664, 13.251], [5.026, 6.21, 12.737], [6.03, 10.327, 8.511], [4.247, 4.987, 6.343], [6.581, 0.146, 10.012], [10.263, 1.562, 8.595], [1.129, 8.376, 9.882], [8.074, 7.434, 7.515], [4.642, 2.486, 6.089], [9.298, 1.867, 5.822], [9.106, 3.44, 5.385], [6.697, 3.193, 13.706], [2.879, 0.58, 5.996], [7.16, 0.69, 11.48], [9.116, 6.028, 13.248], [4.71, 0.629, 7.971], [7.489, 8.835, 5.401], [3.498, 0.25, 11.718], [4.408, 0.924, 6.381], [1.476, 6.811, 10.198], [3.452, 1.841, 11.62], [7.22, 0.104, 7.458], [3.045, 9.511, 14.675], [5.75, 8.758, 8.274], [9.016, 5.047, 7.496], [2.831, 7.26, 6.44], [1.942, 2.166, 11.036], [4.566, 2.366, 10.57], [1.318, 0.357, 6.377], [1.547, 7.996, 7.167], [1.519, 3.295, 9.89], [8.757, 4.336, 13.071], [0.941, 4.454, 10.851], [7.268, 7.373, 6.082], [4.265, 6.544, 6.764], [5.914, 0.638, 12.492], [5.257, 3.793, 6.775], [1.049, 0.831, 7.914], [3.255, 9.182, 11.692], [5.643, 7.14, 6.121], [7.098, 10.354, 5.846], [4.33, 4.944, 10.517], [4.122, 8.48, 10.508], [0.276, 7.023, 7.45], [7.444, 3.628, 12.31], [3.021, 8.445, 15.91], [0.329, 3.065, 8.881], [8.124, 0.929, 5.184], [0.264, 5.886, 10.659], [2.478, 7.056, 19.339], [0.905, 1.697, 23.156], [0.906, 6.952, 23.154], [6.158, 2.85, 23.577], [9.632, 1.054, 14.437], [6.231, 1.426, 16.912], [9.66, 8.102, 23.579], [9.657, 9.537, 22.05], [4.411, 0.586, 19.47], [9.866, 3.761, 15.696], [2.651, 8.1, 23.58], [7.905, 6.953, 23.159], [7.905, 0.448, 21.569], [4.405, 0.448, 21.567], [2.656, 4.286, 22.057], [6.156, 8.101, 23.586], [9.656, 5.659, 23.527], [3.192, 1.825, 18.679], [6.933, 0.962, 15.03], [2.856, 9.711, 19.82], [2.86, 8.603, 18.039], [8.477, 2.583, 14.848], [7.808, 0.438, 19.475], [2.318, 5.129, 15.554], [7.909, 3.174, 21.762], [4.406, 5.699, 21.572], [0.909, 5.69, 21.574], [6.102, 8.055, 15.782], [0.907, 3.165, 21.765], [4.405, 6.95, 23.158], [6.153, 0.41, 23.524], [2.655, 9.535, 22.049], [9.469, 9.697, 19.694], [0.906, 8.414, 21.756], [2.658, 5.657, 23.528], [6.157, 4.29, 22.053], [2.717, 4.574, 19.891], [6.149, 8.537, 17.591], [6.106, 5.081, 19.784], [6.155, 9.538, 22.055], [9.66, 4.288, 22.056], [8.064, 5.838, 19.409], [9.821, 6.981, 19.697], [9.673, 4.446, 19.906], [9.75, 8.354, 18.154], [7.345, 10.253, 17.578], [2.654, 2.847, 23.585], [0.568, 6.87, 17.511], [4.406, 3.173, 21.768], [8.389, 4.954, 17.729], [7.782, 7.58, 18.339], [4.219, 5.832, 19.568], [7.908, 7.023, 13.011], [9.655, 0.407, 23.523], [4.407, 8.421, 21.77], [0.905, 0.441, 21.571], [0.824, 4.297, 17.843], [7.872, 2.531, 16.759], [7.905, 5.7, 21.575], [4.659, 7.218, 18.143], [0.512, 5.466, 16.028], [9.656, 2.849, 23.582], [6.154, 5.659, 23.527], [3.676, 2.477, 13.086], [7.906, 1.704, 23.152], [0.89, 5.701, 19.361], [7.905, 8.422, 21.768], [2.654, 0.405, 23.521], [4.405, 1.7, 23.153], [9.499, 3.311, 17.855], [0.382, 1.667, 17.004], [9.108, 1.89, 19.19], [4.914, 2.536, 15.906], [10.67, 0.044, 15.925], [1.558, 10.2, 14.53], [2.587, 2.843, 16.534], [1.068, 9.534, 17.688], [5.222, 1.655, 14.056], [0.978, 0.974, 19.293], [4.161, 0.139, 14.873], [4.32, 6.493, 14.875], [10.568, 0.468, 11.994], [7.688, 9.121, 14.346], [8.149, 8.105, 10.772], [9.404, 9.069, 16.211], [6.765, 4.664, 11.329], [4.545, 9.94, 17.756], [6.136, 1.67, 18.944], [6.151, 9.69, 19.977], [1.693, 9.132, 11.23]]}, "run_times": ["melt and quench of 2 cells with the learned potential PET-MAD, 64 runs (162 atoms): 2,131 to 4,715 s each on 4 vCPUs (AMD EPYC, Intel Xeon).", "r²SCAN relaxation, 127 runs (162 atoms): 116 to 2,075 s each on 16 vCPUs (AMD EPYC, Intel Xeon).", "HSE06 single point, 3 runs (162 atoms): 518 to 958 s each on 16 vCPUs (AMD EPYC)."]}